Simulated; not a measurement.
{"formula": "BaAl4Sb2O12", "space_group": "I4/m", "property": "band gap", "method": {"name": "HSE06, without phonons or spin–orbit coupling, but for the values that name the coupling", "program": "dft"}, "notes": ["The change that spin–orbit coupling makes to the gap is from HSE06 made self-consistent with it."], "values": {"band_gap_eV": 5.46, "gap_type": "direct", "valence_top_at": "Γ", "conduction_bottom_at": "Γ", "least_direct_gap_eV": 5.46, "band_gap_with_spin_orbit_eV": 5.46, "least_direct_gap_with_spin_orbit_eV": 5.46}, "structure": {"cell": {"a": 9.88, "c": 8.784}, "sites": [["Ba", "4e", 0, 0, 0.2153], ["Al", "16i", 0.1499, 0.3341, 0.1654], ["Sb", "8h", 0.1628, 0.6495, 0], ["O", "8h", 0.1495, 0.1997, 0], ["O", "8h", 0.1582, 0.4525, 0], ["O", "16i", 0.0382, 0.6688, 0.1743], ["O", "16i", 0.1564, 0.2024, 0.3315]], "relaxed_in": "r²SCAN", "starting_structure": "a calculated one from the Materials Project"}, "ground_state": {"method": "r²SCAN", "program": "dft", "energy_above_hull_meV_per_atom": 0, "band_gap_eV": 4.38, "band_gap_with_spin_orbit_eV": 4.39, "magnetic_order": "none"}, "notes_on_the_results": {"on_the_method": {"known_error": "In our tests on crystals other than halides to which it gave 4 to 6 eV, HSE06 missed 14 measured band gaps by 0.4 eV on average, nearly always too narrow, and 28 edges of absorption by as much, either way."}}, "run_times": {"this_property": ["HSE06 single point, 2 runs (38 atoms): 12 s (2×2×2 k-mesh) and 18 s (3×3×3 k-mesh) on 16 vCPUs (AMD EPYC).", "HSE06+SOC single point (38 atoms, 2×2×2 k-mesh): 65 s on 16 vCPUs (AMD EPYC).", "Together these used 25 vCPU-minutes."]}}